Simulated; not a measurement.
{"formula": "NdIr2Ge2", "space_group": "P4/nmm", "property": "Mössbauer parameters", "of": {"nucleus": "193Ir"}, "method": {"name": "r²SCAN", "program": "our DFT code", "known_error": "These runs use's own PAW data, which differ from the ground state's."}, "notes": ["Spin–orbit coupling is left out, which can move the gradients at and beside Ir. In our tests it moved some heavy elements' by next to nothing, and Bi's in Bi₂Se₃ by over half.", "The remaining notes are on the crystal's structure and ground state.", "Nd is calculated as trivalent, with its 4f electrons held in the core, so their moment and levels are left out. Its PAW file is pslibrary's, regenerated with an added f projector that was set by agreement with VASP.", "The ground state's values with spin–orbit coupling are our DFT code's without it, plus the changes that VASP finds in r²SCAN, since our DFT code can't add it with our PAW files that hold 4f electrons in the core."], "values": {"sites": {"Ir1": {"isomer_shift_mm_per_s": -0.53, "quadrupole_splitting_mm_per_s": 1.06, "Vzz_1e21_V_per_m2": 6.89, "asymmetry": 0, "Vzz_axis": "along c"}, "Ir2": {"isomer_shift_mm_per_s": 0.77, "quadrupole_splitting_mm_per_s": -0.56, "Vzz_1e21_V_per_m2": -3.66, "asymmetry": 0, "Vzz_axis": "along c (towards a neighbouring Ge)"}}, "mean_isomer_shift_mm_per_s": 0.12}, "structure": {"origin_choice": 2, "cell": {"a": 4.262, "c": 10.059}, "sites": [["Nd", "2c", 0.25, 0.25, 0.255], ["Ir", "2a", 0.75, 0.25, 0], ["Ir", "2c", 0.25, 0.25, 0.6263], ["Ge", "2b", 0.75, 0.25, 0.5], ["Ge", "2c", 0.25, 0.25, 0.8689]], "relaxed_in": "r²SCAN", "starting_structure": "a calculated one from the Materials Project"}, "ground_state": {"method": "r²SCAN", "program": "our DFT code", "energy_above_hull_meV_per_atom": 0, "magnetic_order_without_4f_moments": "none"}, "notes_on_the_results": {"notes": ["The parameters are for atoms at rest. Velocities are for the γ ray of 73 keV. The splitting has the sign of eQVzz, for the ground level's tabulated quadrupole moment Q of +751 mb (Stone, IAEA, INDC(NDS)-0833, 2021). A site's number counts its element's sites in the structure's order.", "By Löwdin's projections in our DFT code, Ir1's d orbitals hold 8.10 electrons, and dxy + dx²−y² − (dxz + dyz)/2 − dz² is −0.21, with z along the axis of Vzz; Ir2's d orbitals hold 8.13 electrons, and dxy + dx²−y² − (dxz + dyz)/2 − dz² is −0.05, with z along the axis of Vzz. These counts move charge from anions to cations, so they compare only between sites with like neighbours, and to about 0.03 electron. A positive imbalance makes Vzz more positive, but uneven p orbitals, which aren't counted, often outweigh it.", "The isomer shift is against Ir metal, from the density at the nucleus by a straight line that is fitted to the measured shifts of 7 sites. So few sites make the known error itself unsure, and five of them are complex ions, which we calculated in salts of our own choice. Any hyperfine field from the 4f moments of Nd is left out."]}, "run_times": {"this_property": ["Our DFT code, r²SCAN single point with electric field gradients (10 atoms, 2,250 k-points): 2.0 min on 4 vCPUs (Intel Xeon).", "Our DFT code, r²SCAN single point with electric field gradients on a coarser k-mesh as a check (10 atoms, 1,024 k-points): 37 s on 4 vCPUs (Intel Xeon).", "Our DFT code, r²SCAN single point (10 atoms, 486 k-points): 23 s on 4 vCPUs (AMD EPYC).", "Together these used 12 vCPU-minutes."]}}